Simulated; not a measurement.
{"fragment": "SiH2Cl2", "formula": "SiH2Cl2", "covered_by": "Nb*, 26 in the cell, or 16.9 a nm²", "face": "NbSi₂(10-12)", "about": "Part of a network of reactions for the thermal atomic layer deposition of NbSi2 on itself. The slab was cut from the crystal at rev-vdW-DF2's lattice (a = 4.810, c = 6.607 Å), and is 7.6 Å thick, with its lowest 52% of atoms held and Si outermost. In rev-vdW-DF2 it had the lowest surface energy, by only 1 to 3%, of 24 endings of 6 low-index faces that aren't polar, each in its smallest cell, at chemical potentials midway between those of the film's equilibria with its two neighbouring solids. In rev-vdW-DF2's tests of this slab with Cl, CO and an adatom, a finer k-mesh than the energies' moved an energy of adsorption by up to 0.006 eV (0.5%), a wider cell (where the site was the same) by 0.01 eV (1.0%), and more held layers by 0.03 eV (2.5%), where the percentages are of those energies' mean size.", "method": "Plane-wave PAW DFT in our DFT code. rev-vdW-DF2 made the structures and vibrations, from starts that learned potentials proposed, and r²SCAN+rVV10, optB88-vdW and RPBE are single points on those structures. optB88-vdW is close kin to rev-vdW-DF2, so their agreement shows little. RPBE has no dispersion, so it binds large fragments too weakly, to the slab and to each other. A star marks what is adsorbed. Energies are electronic, with no zero-point energy unless they say so. PET-MAD ran with D3 dispersion. The slab is Nb27Si60, with its lowest 45 atoms held, in a cell of 1.53 nm² by 30 Å, with a dipole correction. Its k-mesh is 2×2 shifted for structures and 3×3 shifted for energies, which are extrapolated from a Gaussian smearing of 0.2 eV. Each energy had a search for lower electronic states. rev-vdW-DF2's also tested for a magnet, and the other methods have spin only where it found one. In a bond or a structure the slab's atoms are marked (s) and the layer's (l), and z is from the slab's highest atom under the layer alone. Atoms count as bonded within 1.22 times the sum of their covalent radii plus 0.1 Å, and hollows of different stacking aren't told apart. Wavenumbers are with the slab held still, so by the reduced mass the stretch of a bond to one of its atoms is too low, by up to about half where that atom is much the lighter. The layer is held still too, so the stretch of a heavy atom's bond to one of its light atoms can be several times too low. The layer serves as the surface. Its atoms stay near their places in the lowest arrangement found in which all touch the slab, and none of the slab's moves by over about 1.8 Å. Each energy is taken against that layer alone. Whatever the equation names is added to the whole layer. Whether such a layer would form, or last at a process's temperature, isn't tested here.", "the_layer_alone_in_rev-vdW-DF2": {"copies_by_their_bonds": {"Nb to 1 Si": 9, "Nb to 1 Nb and 2 Si": 4, "Nb to 2 Nb and 5 Si": 3, "Nb to 1 Nb and 3 Si": 3, "Nb to 3 Nb and 4 Si": 3, "Nb to 2 Nb and 3 Si": 2, "Nb to 1 Nb and 1 Si": 1, "Nb to 2 Nb and 4 Si": 1}, "contacts_of_bonding_length_between_copies": {"Nb–Nb": 82}, "it_rebuilds_the_face": "It moves atoms of the slab by up to about 1.8 Å."}, "known_errors": ["Against 9 binding energies of H, O and small molecules on Ru, Rh and Ir, derived from measurements, the mean absolute error was 0.33 eV (29% of the mean size) in rev-vdW-DF2, 0.49 (43%) in r²SCAN+rVV10, 0.33 (29%) in optB88-vdW and 0.29 (25%) in RPBE. In rev-vdW-DF2, all of them were too strong. RPBE's error is mostly that of NH₃ and two alkanes, which it binds too weakly or not at all. In rev-vdW-DF2, 7 differences between them of over 0.2 eV (0.61 on average) were 25% off, and 100% had the right sign. So rev-vdW-DF2 missed our pass mark (0.2 eV and 25%, with differences under 50% off and 85% right in sign). Trends between faces are barely tested. No measured case had a halogen, a precursor or a large ligand, or was on Mo or a compound.", "That check is of clean faces. Among spectators only two values were checked, water's binding among O on Ru and CO's barrier to burning among O on Rh (with 0.44 of a layer, against the measured 0.5), and the mean absolute error was 0.18 eV (20% of the mean size) in rev-vdW-DF2, 0.33 (37%) in r²SCAN+rVV10, 0.18 (21%) in optB88-vdW and 0.27 (30%) in RPBE. These are too few for a pass.", "A lower arrangement may exist. A fragment that is no step's reactant has seldom had such a start.", "Of 161 random states and tops on covered faces, a search twice as long from another seed found one lower by over 0.1 eV for 29 (18%), by 1.12 eV at most, and only a higher one for 25. It found one for 1 of the 2 that had none.", "In 14 random cases with no spin in the narrower cells, VASP's r²SCAN+rVV10 gave the saddles' heights over their two ends within 0.008 eV of this program's on average (1.0% of their mean size), and 0.04 eV at worst."], "search": "The learned potential PET-MAD relaxed 112 starts, and then 64 changes to the lowest. The starts brought the free molecule down onto the layer, so a lower form may lie behind a barrier. Another learned potential relaxed the lowest again, with more starts. DFT relaxed 5 of the proposed structures.", "reaction": "SiH2Cl2(g) → SiH2Cl2*", "its_energy_eV": {"covered": {"rev-vdW-DF2": -3.17, "r²SCAN+rVV10": -3.54, "optB88-vdW": -3.09, "RPBE": -2.37, "range": "1.17 eV, 38% of their mean size (0.45 eV without RPBE)", "signs": "agree"}}, "in_rev-vdW-DF2": {"bonded": "Cl to 1 Nb (×2); Si to 4 Nb; H to 1 Nb (×2)", "bonds_to_the_slab_Å": {"Cl1–Nb(l)": [2.58], "Si2–Nb(l)": [2.5, 2.55, 2.81, 2.87], "H3–Nb(l)": [2.01], "H4–Nb(l)": [1.97], "Cl5–Nb(l)": [2.6]}, "own_bonds_Å": {"Cl1–Si2": 2.32, "Si2–H3": 1.62, "Si2–H4": 1.64, "Si2–Cl5": 2.26}, "bader_charge_e": -1.24, "bader_charges_e": {"Cl1": -0.69, "Si2": 1.33, "H3": -0.59, "H4": -0.59, "Cl5": -0.7}, "work_function_eV": {"the_layer_alone": 4.07, "with_it": 4.32}, "wavenumbers_cm-1": "81 90 91 105 167 226 269 298 349 690 721 1065 1163 1416 1464", "structure_Å": "Cl1 0.00 0.00 4.82; Si2 -1.32 -1.56 3.73; H3 -0.23 -2.70 4.11; H4 -2.42 -0.37 3.53; Cl5 -2.91 -2.77 4.80; Nb(l) 0.53 -0.02 2.29; Nb(l) -0.01 -2.97 2.13; Nb(l) -2.04 -0.36 1.60; Nb(l) -2.78 -3.60 2.33"}, "notes": ["So that value says nothing of the layer's effect, and isn't given."], "doubts": ["Some of these results are doubtful; see the notes after them."], "notes_on_the_results": {"doubts": ["SiH2Cl2* moves distant atoms of the slab or the layer by up to 0.64 Å, so its energy may include a change of the face itself.", "In rev-vdW-DF2 2 of 5 starts of SiH2Cl2* didn't stay as they were. The lowest of those became SiH2Cl* + Cl*, 1.50 eV below the given state, which may be short-lived.", "On PET-MAD 96 of 112 starts of SiH2Cl2* broke up, so it may split as it lands. Its state is only the lowest that stayed whole.", "The layer itself may not last. In rev-vdW-DF2 a structure of it in which one of the slab's atoms left its site lay 1.15 eV lower, and was set aside."]}, "run_times": ["a search for a fragment's layers with the learned potential PET-MAD (117 atoms): 2,998 s on 16 vCPUs (AMD EPYC).", "anneals by molecular dynamics, and relaxations with a learned potential, and not DFT (113 atoms): 100 s on one shared H100.", "relaxations with a learned potential, and not DFT, 2 runs (113 to 118 atoms): 2 to 21 s each on one shared H100.", "rev-vdW-DF2 relaxation of a slab in our DFT code, 10 runs (113 to 118 atoms): 141 to 1,193 s each on 16 vCPUs (AMD EPYC, Intel Xeon).", "rev-vdW-DF2 single point on a slab in our DFT code, with a search for lower electronic states, 4 runs (113 to 118 atoms): 52 to 1,480 s each on 16 vCPUs (AMD EPYC, Intel Xeon).", "a search for a fragment's poses with the learned potential PET-MAD (118 atoms): 1,465 s on 16 vCPUs (AMD EPYC).", "r²SCAN+rVV10 single point on a slab in our DFT code, with a search for lower electronic states, 2 runs (113 to 118 atoms): 257 to 603 s each on 16 vCPUs (AMD EPYC, Intel Xeon).", "optB88-vdW single point on a slab in our DFT code, with a search for lower electronic states, 2 runs (113 to 118 atoms): 126 to 224 s each on 16 vCPUs (Intel Xeon).", "RPBE single point on a slab in our DFT code, with a search for lower electronic states, 2 runs (113 to 118 atoms): 78 s each on 16 vCPUs (AMD EPYC).", "rev-vdW-DF2 force constants of an adsorbate by finite differences in our DFT code (118 atoms): 1,694 s on 16 vCPUs (Intel Xeon)."]}